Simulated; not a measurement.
{"formula": "Ti3AtCl7", "space_group": "P1", "property": "electric field gradients and quadrupole couplings", "method": {"name": "r²SCAN+U+rVV10 (U = 1.4 eV on Ti)", "program": "dft", "known_error": "In our tests on 74 crystals, none a known magnet or with a U, 83 quadrupole couplings lay typically 10% from the measured ones, but small ones can be far off, and in four salts with nearly degenerate d orbitals Fe's Mössbauer splittings were mostly 1.6 to 3 times too large."}, "notes": ["The gradients are for atoms at rest. Vzz is the tensor's principal value of largest size. A coupling is the size of eQVzz/h, for the isotope's tabulated quadrupole moment Q (Stone, IAEA, INDC(NDS)-0833, 2021). A site's number counts its element's sites in the structure's order.", "Spin–orbit coupling is left out, which can move the gradients at and beside At. In our tests it moved some heavy elements' by next to nothing, and Bi's in Bi₂Se₃ by over half.", "We haven't compared a gradient at At with measurement, so the known error doesn't cover it.", "The gradients are those of the magnetic state, whose order, uneven filling of the orbitals or slight distortion can give a site a gradient or an asymmetry that the structure's symmetry forbids. Where it makes a site's atoms differ, the largest is given. An NQR line leaves out the hyperfine field of that order, which would split it.", "The remaining notes are on the crystal's structure and ground state.", "Nearly all the compounds of At from which the hull is built are copies of like elements' compounds, so a missing competing phase is likelier than usual.", "Spin–orbit coupling, left out unless a result names it, is strong in At. In our r²SCAN tests it raised four astatides' formation energies by 0.2 eV per At atom, lowered KAtF₄'s by as much, and narrowed the astatides' gaps by up to 0.9 eV.", "In our tests on five chlorides and bromides, the gap in r²SCAN with a U was up to 1.5 eV too narrow.", "r²SCAN+U+rVV10 can choose the wrong magnetic order, or give one to a crystal that really has none.", "With a U, an order of the d orbitals can distort a crystal far more than it really does."], "caution": "Some of these results are doubtful; see the notes after them.", "structure": {"cell": {"a": 6.405, "b": 7.191, "c": 7.269, "alpha": 61.33, "beta": 89.24, "gamma": 89.58}, "sites": [["Ti", "1a", 0, 0, 0], ["Ti", "1a", 0.0018, 0.5062, 0.484], ["Ti", "1a", 0.0064, 0.0193, 0.4906], ["At", "1a", 0.6881, 0.1772, 0.6697], ["Cl", "1a", 0.1986, 0.3324, 0.8147], ["Cl", "1a", 0.2101, 0.8543, 0.824], ["Cl", "1a", 0.2226, 0.3437, 0.3313], ["Cl", "1a", 0.2332, 0.8406, 0.3187], ["Cl", "1a", 0.7917, 0.6772, 0.166], ["Cl", "1a", 0.7952, 0.1586, 0.1674], ["Cl", "1a", 0.799, 0.6891, 0.6323]], "relaxed_in": "r²SCAN+U+rVV10 (U = 1.4 eV on Ti)", "starting_structure": "a guess, made by putting other elements into another crystal's structure, with its cell estimated from like compounds, by learned potentials and a fit to DFT's volumes"}, "values": {"sites": {"Ti1": {"Vzz_1e21_V_per_m2": 5.67, "asymmetry": 0.8, "isotope": "49Ti", "quadrupole_coupling_size_MHz": 33.8, "highest_NQR_line_MHz": 6.76}, "Ti2": {"Vzz_1e21_V_per_m2": 4.98, "asymmetry": 0.5, "isotope": "49Ti", "quadrupole_coupling_size_MHz": 29.7, "highest_NQR_line_MHz": 6.2}, "Ti3": {"Vzz_1e21_V_per_m2": -3.92, "asymmetry": 0.3, "isotope": "49Ti", "quadrupole_coupling_size_MHz": 23.4, "highest_NQR_line_MHz": 4.98}, "At": {"Vzz_1e21_V_per_m2": 27.6, "asymmetry": 0.5}, "Cl1": {"Vzz_1e21_V_per_m2": -7.35, "asymmetry": 0.67, "Vzz_axis": "at 89° to its shortest bond (to Ti)", "isotope": "35Cl", "quadrupole_coupling_size_MHz": 14.5, "highest_NQR_line_MHz": 7.78}, "Cl2": {"Vzz_1e21_V_per_m2": -7.73, "asymmetry": 0.35, "Vzz_axis": "at 88° to its shortest bond (to Ti)", "isotope": "35Cl", "quadrupole_coupling_size_MHz": 15.3, "highest_NQR_line_MHz": 7.79}, "Cl3": {"Vzz_1e21_V_per_m2": -7.28, "asymmetry": 0.29, "Vzz_axis": "at 89° to its shortest bond (to Ti)", "isotope": "35Cl", "quadrupole_coupling_size_MHz": 14.4, "highest_NQR_line_MHz": 7.29}, "Cl4": {"Vzz_1e21_V_per_m2": -1.6, "asymmetry": 0.84, "Vzz_axis": "at 66° to its shortest bond (to Ti)", "isotope": "35Cl", "quadrupole_coupling_size_MHz": 3.15, "highest_NQR_line_MHz": 1.75}, "Cl5": {"Vzz_1e21_V_per_m2": -6.82, "asymmetry": 0.51, "Vzz_axis": "at 89° to its shortest bond (to Ti)", "isotope": "35Cl", "quadrupole_coupling_size_MHz": 13.5, "highest_NQR_line_MHz": 7.03}, "Cl6": {"Vzz_1e21_V_per_m2": -7.55, "asymmetry": 0.5, "Vzz_axis": "at 90° to its shortest bond (to Ti)", "isotope": "35Cl", "quadrupole_coupling_size_MHz": 14.9, "highest_NQR_line_MHz": 7.76}, "Cl7": {"Vzz_1e21_V_per_m2": -7.43, "asymmetry": 0.52, "Vzz_axis": "at 90° to its shortest bond (to Ti)", "isotope": "35Cl", "quadrupole_coupling_size_MHz": 14.7, "highest_NQR_line_MHz": 7.66}}}, "ground_state": {"method": "r²SCAN+U+rVV10", "program": "dft", "energy_above_hull_meV_per_atom": 8, "magnetic_order": "antiferromagnetic", "kind_of_order_is_decided_in_this_method": null}, "notes_on_the_results": {"notes": ["By Löwdin's projections, Cl2's p orbital along the axis of Vzz holds 1.90 electrons, and the two across it 1.79 each on average; Cl6's p orbital along the axis of Vzz holds 1.90 electrons, and the two across it 1.78 each on average; Cl7's p orbital along the axis of Vzz holds 1.90 electrons, and the two across it 1.79 each on average. These counts move charge from anions to cations, so they compare only between sites with like neighbours, and to about 0.03 electron. In our tests an imbalance of under 0.2 electron followed the gradient poorly.", "Where the asymmetry is near 1, Vzz's sign and axis say little.", "The remaining notes are on the crystal's structure and ground state.", "The crystal's relaxation began in space group P3m1 with 11 atoms in the primitive cell, and didn't keep that symmetry.", "The electrons with a U may settle in several states, and this is the lowest that a search found in this cell."]}, "run_times": {"this_property": ["r²SCAN+U+rVV10 single point with electric field gradients (22 atoms, 72 k-points, spin-polarised): 2.3 min on 16 vCPUs (Intel Xeon).", "r²SCAN+U+rVV10 single point (22 atoms, 72 k-points, spin-polarised): 3.7 min on 16 vCPUs (Intel Xeon).", "Together these used 96 vCPU-minutes."]}}